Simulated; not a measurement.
{"property": "adsorption energy", "adsorbate": "H2O", "adsorbate_name": "water", "adsorbate_formula": "H2O", "surface": "TiN(111), with a full layer of O in the places of the next N", "series": ["Adsorption of the hydrides of C, N, O and F on TiN(111), with a full layer of O in the places of the next N, changing the element", "Adsorption of water and the alcohols, ROH, on TiN(111), with a full layer of O in the places of the next N, changing the group R", "Adsorption of OHx on TiN(111), with a full layer of O in the places of the next N, changing the number of H", "Adsorption of oxidants on TiN(111), with a full layer of O in the places of the next N, changing the oxidant", "Adsorption of H2O on TiN(111), changing how the surface is ended"], "definition": "The energy of the slab with one adsorbate, less those of the relaxed clean slab and the free adsorbate, so that a negative one means binding. It has no zero-point, thermal or spin–orbit term.", "method": "Plane-wave PAW DFT, with a dipole correction and Gaussian smearing of 0.2 eV, extrapolated to none. r²SCAN+rVV10 relaxed the slabs at a cutoff of 570 eV with a shifted 2×2 mesh, and their energies are single points with a shifted 3×3 mesh. rev-vdW-DF2, vdW-DF2 and RPBE each relaxed the lowest structure and its references again, with no search of its own (so a looser form may be lower in it) and with the slab scaled to its own lattice, at 510 eV (570 for vdW-DF2). The free adsorbate is in a box, at Γ with 0.01 eV of smearing. The DFT code's cutoffs are the middle of a smooth edge, and its single points have its search for lower electronic states. The slab's runs have no spin.", "slab": "The slab was cut from the bulk crystal, with 7 atomic layers, of which 4 are Ti. The lowest 3 are held at the bulk's places. A held layer of O covers its back. Its cell has 48 Ti, 36 N and 24 O, and one adsorbate on one side, which is 1.08 per nm².", "search": "The learned potential PET-MAD with D3 and another learned potential proposed poses from 208 starts and 24 further moves. DFT took a few steps in 11 trials, and went on to relax 5. The search was for the whole molecule, and didn't look for its reactions, whose products may lie much lower. Starts were put in contact, so a barrier may lie between the gas and a structure here.", "known_errors": "This sort of face wasn't checked against measurements. On others r²SCAN+rVV10 mostly bound small adsorbates too strongly, with mean errors of 23% for atoms, radicals and CO on bare metals, 31% for other molecules there and 41% on bare conducting compounds. Against the RPA on its own structures, on Cu, Ru, Mo and TiN, r²SCAN+rVV10 bound molecules more strongly by 0.42 eV on average (44%, in 38 cases), and atoms and radicals by 0.45 eV (12%, in 17). rev-vdW-DF2 did so by 21% and 13%. In 70 random cases, two searches that were at least as thorough as this one differed by over 0.05 eV in five (by up to 1.2 eV, or about 50%), and in a sixth only one of them found a minimum with the molecule whole. So a lower structure is missed in a few per cent or more. In 25 cases, 1.3 to 2 times the area moved the energy by 0.02 eV on average (1%), and 0.19 at most. On ten metallic faces two more held layers moved CO's and O's energies by 0.06 eV on average (2%), and by 0.13 at most.", "notes": ["The full, ordered layer is an idealised ending."], "doubts": ["Some of these results are doubtful; see the notes after them."], "adsorption_energy_eV": {"r²SCAN+rVV10": -0.28, "rev-vdW-DF2": -0.18, "vdW-DF2": -0.65, "RPBE": 0.08}, "agreement": "The functionals disagree on the sign, which is negative only in r²SCAN+rVV10, rev-vdW-DF2 and vdW-DF2. They span 0.73 eV, or 261% of r²SCAN+rVV10's value.", "in_r²SCAN+rVV10": {"geometry": {"about": "A bond here is a distance within 0.4 Å of the sum of two covalent radii, or 0.3 Å with H.", "binding": "Its O is bonded to 1 Ti of the surface.", "bonds_to_the_surface": {"adsorbate O (which had bonds to 2 H) to surface Ti (which had 3 N and 3 O among its neighbours)": {"ang": [2.3], "bond_index_ICOBI": [0.28]}}, "height_of_its_lowest_O_over_the_outermost_O_ang": 1.89, "its_most_changed_bonds_free_and_adsorbed_ang": {"O–H": [[0.96, 0.965], [0.96, 0.965]]}, "angles_free_and_adsorbed_deg": {"at its bonded O": [[104.4], [106.4]]}, "largest_move_in_the_slab_but_for_H_ang": {"Ti": 0.52}, "shortest_distance_to_its_periodic_images_ang": 9.02}, "parts_of_the_energy_eV": {"straining_the_slab": 0.51, "straining_the_adsorbate": 0.01, "joining_the_two_in_those_shapes": -0.8}, "rVV10's_term_within_the_whole_eV": -0.11, "bader_charges_e": {"net_on_the_adsorbate's_atoms": 0.08, "at_its_closest_bonds_before_and_after": {"adsorbate O (which had bonds to 2 H)": [-1.14, -1.15], "surface Ti (which had 3 N and 3 O among its neighbours)": [2.09, 2.2]}}, "dipole_of_the_free_adsorbate_debye": 1.84, "work_function_clean_and_covered_eV": [5.64, 4.72], "d_band_centre_of_the_clean_site_from_the_fermi_level_eV": {"Ti": 0.69}, "vibrations": {"about": "Harmonic and unscaled. The slab is fixed but for atoms bonded to the adsorbate (unless 6.5 or more times as heavy as their partner), so some modes are partly the slab's. The zero-point change is with all of it fixed. The adsorbed list has only modes with over 12% of their kinetic energy on the adsorbate. Modes against the surface are rough, and those under 100 cm⁻¹ aren't listed.", "free_per_cm": [3914, 3808, 1639], "adsorbed_per_cm": [3837, 3736, 1615, 593, 535, 248, 173, 172, 147, 110], "change_of_zero_point_energy_on_adsorption_eV": 0.1}, "structure": {"about": "In Å, from the slab's nearest atom, with z along the outward normal.", "cell_ang": [[10.347, 0.0, 0.0], [-5.174, 8.961, 0.0], [0.0, 0.0, 26.0]], "adsorbate": ["O 0.80 -1.56 1.86", "H 0.29 -2.34 2.11", "H 0.26 -0.79 2.10"], "nearest_atoms_of_the_slab": ["O 0.00 0.00 0.00", "O 0.00 -3.12 0.00", "Ti 0.89 -1.56 -0.44", "O 2.67 -1.56 0.00", "O -2.56 -1.56 -0.03", "Ti -1.72 -0.07 -1.04", "Ti -1.72 -3.05 -1.04", "O 2.62 -4.56 -0.03", "O 2.62 1.43 -0.04", "Ti 0.91 -4.57 -1.04"]}}, "as_the_other_functionals_relaxed_it": {"rev-vdW-DF2": {"lattice_longer_by_percent": 0.1, "bond_from_its_O_to_Ti_ang": 2.34}, "vdW-DF2": {"lattice_longer_by_percent": 2.5, "binding": "Its O is bonded to 1 Ti of the surface. Within the slab 3 Ti–N bonds opened.", "bond_from_its_O_to_Ti_ang": 2.17}, "RPBE": {"lattice_longer_by_percent": 1.2, "bond_from_its_O_to_Ti_ang": 2.42}}, "orbital_levels_from_the_vacuum_eV": {"about": "An empty level within 1.2 eV of the vacuum is left out.", "r²SCAN+rVV10": {"free_adsorbate": {"highest_filled": -7.59}}}, "notes_on_the_results": {"doubts": ["In vdW-DF2 the adsorbate moved the slab otherwise than in r²SCAN+rVV10, by up to 1.0 Å."]}, "runs_below": "They are those on the slab with its adsorbate, and any that ran out of memory. The references' had like inputs, and are left out with their warnings. The first steps were stopped after six on purpose, which the DFT code can call a failure.", "run_times": ["relaxations with a learned potential, and not DFT (111 atoms): 16 s on one shared H100.", "search for poses with the learned potential PET-MAD-S 1.6.0 and D3 (111 atoms): 436 s on 16 vCPUs (Intel Xeon).", "r²SCAN+rVV10 first steps from several poses in the DFT code, 3 runs (111 atoms): 328 to 801 s each on 8 vCPUs (AMD EPYC).", "r²SCAN+rVV10 relaxation, 5 runs (111 atoms): 97 to 511 s each on 8 vCPUs (AMD EPYC).", "r²SCAN+rVV10 forces at displaced structures, for vibrations, in the DFT code (111 atoms): 1,559 s on 8 vCPUs (AMD EPYC).", "r²SCAN+rVV10 single point, 2 runs (111 atoms): 447 to 787 s each on 8 vCPUs (AMD EPYC).", "rev-vdW-DF2 relaxation (111 atoms): 184 s on 8 vCPUs (AMD EPYC).", "rev-vdW-DF2 single point (111 atoms): 130 s on 8 vCPUs (AMD EPYC).", "vdW-DF2 relaxation (111 atoms): 505 s on 8 vCPUs (AMD EPYC).", "vdW-DF2 single point (111 atoms): 118 s on 8 vCPUs (AMD EPYC).", "RPBE relaxation (111 atoms): 149 s on 8 vCPUs (AMD EPYC).", "RPBE single point (111 atoms): 138 s on 8 vCPUs (AMD EPYC)."]}